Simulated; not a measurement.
{"material": "amorphous SiO₂/largely crystalline HfO₂ with an oxide layer of 50% Pr and 50% Ti, at 3.6×10¹⁴ cations/cm²", "family": "thinner and thicker dipole layers between amorphous silica and largely crystalline hafnia", "design": {"dopant": "Pr", "codopant": "Ti", "share": 50, "cations": 4}, "added_cations_1e14_per_cm2": {"Pr": 1.81, "Ti": 1.81}, "method": "Learned potentials made this structure. NEP89 quenched the two films, and PET-MAD relaxed them, and then, with every mass set to 25 u, melted the middle of the stack at 5000 K, held it at 3200 K for 4.5 ps, cooled it to 1400 K in 9 ps and then to 100 K, and relaxed it. r²SCAN in our DFT code at 500 eV (PAW, Γ point, dipole correction) then relaxed it for up to 12 steps, towards 0.12 eV/Å. Atoms tagged 0 stayed where the potentials put them, and those tagged 2 moved as one body. The undoped stacks' and crystalline oxides' values were calculated beforehand in our DFT code, with the same PAW files. A threshold shift is the vacuum step of a blank, which is the same stack with a layer of HfO₂, less this stack's. The learned potential is poor for open 4f shells, so it melted La in place of Pr, and only the DFT relaxation tells the two apart. There Pr is trivalent, with its 4f electrons held in the core, so their levels are left out of the gap. The blank's layer has as many cations as this one. What HSE06 adds to the blank is taken from a blank with eight. No cell was tested for whether bonds still join the silica to the hafnia.", "check_against_measurements": "At this dose the method failed its check. With La, Al and Y, mean shifts from the blank were 0.165 V off, where predicting no shift gives 0.166, though the three came out in the measured order. From the stack with no layer, which wasn't the check's zero, they were 0.05 V off. The measured values were interpolated or scaled from other doses, and the other elements and quantities are unchecked at this one. No measured shift was compared for Pr. Measured with Ti alone, in other stacks: about +0.25 V for 1 nm of its oxide (Maeng et al., Applied Physics Letters 96, 082905, 2010).", "limits": "There is no silicon channel, gate metal or fixed charge, and the layer was put at the interface by hand. The potentials have no explicit long-range electrostatics. PET-MAD's energies favour large dipoles more than r²SCAN's do, so it probably exaggerates differences between layers. The slab's free faces can set its gap. The melt's height is fixed by an assumed volume for each oxide, which the added thickness mostly repeats.", "note": "This is one small glass. Its step scatters from glass to glass by 0.6 to 1.2 V, depending on the layer, so only the mean of many is a prediction. A state's shares are as our DFT code divides it among the atoms, and another division would give other shares.", "caution": "Some of these results are doubtful; see the notes after them.", "zero_of_the_shifts": "The blank only adds HfO₂ to HfO₂, which should shift nothing, yet its vacuum step lies 0.21 ± 0.05 V from that of the stack with no layer, for an unknown cause. So the zero of these shifts is unsure by about that much, and those from the blank were mostly more negative than the measured ones.", "threshold_shift_of_all_cells_V": {"mean": -0.266, "standard_error": 0.067, "cells": 128, "mean_from_the_stack_with_no_layer": -0.053}, "r2SCAN": {"vacuum_step_hafnia_less_silica_eV": -2.563, "slab_gap_eV": 2.622, "highest_filled_state_shares": {"O": 0.95, "Si": 0.03, "Hf": 0.0, "Ti": 0.0, "Pr": 0.02}, "lowest_empty_state_shares": {"O": 0.21, "Si": 0.0, "Hf": 0.04, "Ti": 0.75, "Pr": 0.0}, "threshold_shift_V": 1.152, "largest_force_left_eV_per_angstrom": 0.077, "dopants": {"Pr": {"effective_coordination_number": 5.5, "oxygen_bond_angstrom": 2.378, "share_of_its_oxygens_on_Si": 0.33, "share_of_its_oxygens_on_Hf": 0.75}, "Ti": {"effective_coordination_number": 4.63, "oxygen_bond_angstrom": 1.891, "share_of_its_oxygens_on_Si": 0.3, "share_of_its_oxygens_on_Hf": 0.8}}, "Si_O_Si_bridges": 42, "oxygens_on_one_Si": 11, "O_O_bonds": 0}, "structure_from_the_learned_potentials": {"cell_angstrom": [10.5, 10.5, 28.0], "elements": "O Si O Si O O Si Si O Si O Si O O O O Si O O O O Si Si O O O Si O O O O O Si O O O O Si O O O O Si O O Si Si Si O O O Si O O Si O O O O O O Si Si O O O O O Si Si Si Si O Hf O O Hf O O O Hf Hf O O O Hf O Hf O Hf O O Hf O O O O Hf O O O O O Hf Hf O O Hf Hf O O Hf Hf O Hf O O Hf O O O O O O O O Hf O Hf O Hf O O O O O O Hf O O O Hf Hf Hf Ti Ti O O O O O O Pr Pr O", "tags": "00111000011111000101011110011001010101110110101111110011011000000000001111222222211212111121222212111111212122222222212111122221112212121111211111111111111", "positions_angstrom": [[10.264, 2.8, 5.427], [2.263, 7.018, 6.972], [2.606, 4.085, 12.684], [8.058, 2.073, 13.931], [3.379, 7.144, 11.246], [3.798, 2.827, 8.217], [10.419, 5.594, 7.467], [8.931, 3.667, 5.936], [3.517, 6.931, 5.969], [1.674, 9.271, 13.075], [4.867, 1.221, 10.156], [4.009, 2.623, 9.838], [8.479, 4.923, 11.26], [4.622, 9.146, 10.374], [2.628, 7.058, 8.552], [5.298, 7.05, 7.793], [6.586, 6.3, 8.385], [9.15, 0.869, 14.145], [7.691, 7.498, 8.45], [7.937, 7.49, 11.114], [1.378, 5.684, 6.789], [10.045, 10.082, 13.939], [4.084, 8.531, 11.751], [9.03, 2.621, 9.93], [0.193, 9.678, 12.492], [4.754, 1.205, 6.275], [3.985, 2.627, 6.612], [7.06, 9.786, 10.284], [1.241, 10.388, 14.439], [5.816, 10.239, 8.246], [1.142, 0.468, 6.058], [2.941, 9.655, 12.214], [9.658, 3.0, 8.498], [1.917, 0.065, 17.0], [2.437, 2.69, 6.064], [0.242, 3.556, 11.656], [10.167, 6.987, 8.244], [7.263, 6.009, 11.267], [4.813, 3.722, 10.659], [4.231, 7.907, 15.628], [7.506, 3.908, 5.15], [1.05, 7.884, 10.294], [5.584, 10.307, 9.826], [3.308, 9.922, 7.368], [8.14, 3.144, 15.127], [5.055, 7.336, 6.205], [0.215, 8.477, 9.021], [7.934, 8.473, 9.81], [6.397, 5.792, 9.9], [8.337, 2.666, 12.468], [9.36, 9.149, 9.524], [1.81, 3.886, 11.314], [1.452, 8.335, 6.464], [1.031, 9.946, 8.464], [2.255, 6.785, 10.128], [2.467, 2.65, 10.438], [5.306, 8.948, 5.982], [1.838, 5.26, 10.397], [6.335, 5.886, 12.578], [5.923, 6.235, 5.34], [10.247, 4.506, 8.65], [1.723, 9.815, 7.042], [6.281, 4.722, 5.911], [6.855, 5.044, 7.4], [4.933, 3.802, 5.983], [8.547, 2.899, 7.319], [9.44, 5.187, 6.246], [0.447, 2.175, 7.912], [0.943, 2.064, 6.343], [4.836, 10.209, 6.94], [2.112, 0.84, 15.554], [9.171, 3.471, 11.322], [7.605, 5.503, 19.222], [9.514, 1.429, 18.681], [0.595, 6.451, 22.787], [0.59, 8.893, 22.848], [9.345, 2.505, 22.425], [2.341, 6.5, 20.828], [4.091, 6.45, 22.785], [2.342, 1.252, 20.844], [2.341, 7.746, 22.417], [4.359, 4.186, 17.354], [5.152, 3.154, 15.623], [9.341, 9.225, 21.035], [2.68, 5.358, 16.96], [5.844, 2.505, 22.426], [4.132, 0.18, 19.234], [5.722, 1.371, 18.711], [7.549, 0.405, 19.059], [2.355, 6.714, 18.649], [5.839, 6.504, 20.827], [0.808, 2.451, 18.56], [0.594, 5.087, 21.31], [2.342, 3.97, 21.029], [7.593, 8.893, 22.85], [0.592, 3.649, 22.844], [6.138, 0.507, 16.835], [9.342, 7.748, 22.418], [3.659, 0.773, 15.054], [0.589, 7.941, 19.119], [5.83, 5.592, 17.087], [7.27, 8.095, 18.581], [1.513, 2.297, 15.627], [9.324, 6.576, 18.774], [4.092, 10.339, 21.326], [0.628, 10.465, 19.206], [9.345, 6.5, 20.831], [5.727, 7.177, 14.501], [7.593, 10.341, 21.328], [5.844, 3.975, 21.031], [7.594, 1.207, 22.803], [2.343, 2.502, 22.426], [0.592, 10.339, 21.327], [9.346, 3.971, 21.027], [7.596, 5.087, 21.307], [0.596, 1.206, 22.803], [4.09, 8.891, 22.846], [7.482, 4.241, 16.695], [4.093, 1.205, 22.802], [4.208, 5.738, 14.444], [4.105, 5.167, 19.16], [7.502, 5.884, 15.032], [7.066, 8.409, 15.662], [5.843, 9.229, 21.039], [7.596, 3.65, 22.841], [5.843, 1.256, 20.844], [5.842, 7.747, 22.417], [3.762, 2.37, 17.988], [9.174, 6.913, 15.409], [0.418, 5.989, 15.239], [4.092, 5.086, 21.309], [2.341, 9.225, 21.035], [8.839, 2.962, 17.674], [9.343, 1.252, 20.845], [1.756, 7.87, 16.963], [7.59, 6.452, 22.781], [6.187, 3.201, 18.046], [2.336, 1.154, 18.732], [0.52, 5.405, 19.02], [4.054, 7.717, 18.749], [4.092, 3.648, 22.842], [2.657, 6.806, 15.262], [7.681, 9.445, 17.19], [5.777, 6.756, 18.772], [0.532, 9.081, 17.707], [5.345, 1.387, 15.365], [1.857, 7.868, 13.769], [9.55, 8.768, 14.647], [9.039, 5.507, 17.038], [6.531, 1.44, 13.97], [9.444, 8.008, 17.201], [5.127, 8.31, 12.944], [4.821, 4.068, 12.867], [0.491, 4.03, 16.721], [9.497, 10.476, 17.246]]}, "structure_after_r2SCAN": {"cell_angstrom": [10.5, 10.5, 28.0], "elements": "O Si O Si O O Si Si O Si O Si O O O O Si O O O O Si Si O O O Si O O O O O Si O O O O Si O O O O Si O O Si Si Si O O O Si O O Si O O O O O O Si Si O O O O O Si Si Si Si O Hf O O Hf O O O Hf Hf O O O Hf O Hf O Hf O O Hf O O O O Hf O O O O O Hf Hf O O Hf Hf O O Hf Hf O Hf O O Hf O O O O O O O O Hf O Hf O Hf O O O O O O Hf O O O Hf Hf Hf Ti Ti O O O O O O Pr Pr O", "tags": "00111000011111000101011110011001010101110110101111110011011000000000001111222222211212111121222212111111212122222222212111122221112212121111211111111111111", "positions_angstrom": [[10.264, 2.8, 5.427], [2.263, 7.018, 6.972], [2.602, 4.083, 12.66], [7.919, 1.841, 13.736], [3.402, 7.061, 11.185], [3.798, 2.827, 8.217], [10.419, 5.594, 7.467], [8.931, 3.667, 5.936], [3.517, 6.931, 5.969], [1.558, 9.066, 12.809], [4.816, 1.164, 10.169], [3.995, 2.579, 9.823], [8.464, 4.901, 11.297], [4.636, 9.078, 10.304], [2.628, 7.058, 8.552], [5.298, 7.05, 7.793], [6.586, 6.3, 8.385], [8.98, 0.613, 13.938], [7.691, 7.498, 8.45], [7.893, 7.452, 11.118], [1.378, 5.684, 6.789], [9.918, 9.859, 13.687], [4.08, 8.458, 11.662], [9.025, 2.61, 9.917], [0.09, 9.528, 12.239], [4.754, 1.205, 6.275], [3.985, 2.627, 6.612], [7.057, 9.772, 10.297], [1.089, 10.138, 14.234], [5.816, 10.239, 8.246], [1.142, 0.468, 6.058], [2.891, 9.543, 12.107], [9.658, 3.0, 8.498], [1.858, -0.16, 16.741], [2.437, 2.69, 6.064], [0.23, 3.537, 11.66], [10.167, 6.987, 8.244], [7.228, 5.964, 11.248], [4.822, 3.675, 10.62], [4.048, 7.77, 15.338], [7.506, 3.908, 5.15], [1.06, 7.852, 10.301], [5.58, 10.28, 9.817], [3.308, 9.922, 7.368], [7.908, 2.83, 14.999], [5.055, 7.336, 6.205], [0.22, 8.466, 9.024], [7.928, 8.455, 9.82], [6.39, 5.751, 9.879], [8.304, 2.587, 12.384], [9.366, 9.115, 9.562], [1.802, 3.858, 11.297], [1.452, 8.335, 6.464], [1.031, 9.946, 8.464], [2.245, 6.73, 10.1], [2.461, 2.611, 10.445], [5.306, 8.948, 5.982], [1.811, 5.211, 10.356], [6.26, 5.803, 12.534], [5.923, 6.235, 5.34], [10.247, 4.506, 8.65], [1.723, 9.815, 7.042], [6.281, 4.722, 5.911], [6.855, 5.044, 7.4], [4.933, 3.802, 5.983], [8.547, 2.899, 7.319], [9.44, 5.187, 6.246], [0.447, 2.175, 7.912], [0.943, 2.064, 6.343], [4.836, 10.209, 6.94], [1.998, 0.605, 15.283], [9.167, 3.448, 11.304], [7.547, 5.312, 18.909], [9.465, 1.242, 18.399], [0.53, 6.285, 22.49], [0.525, 8.727, 22.551], [9.28, 2.339, 22.128], [2.276, 6.334, 20.531], [4.026, 6.284, 22.488], [2.277, 1.087, 20.547], [2.276, 7.58, 22.12], [4.286, 4.023, 16.979], [4.909, 2.852, 15.299], [9.277, 9.059, 20.738], [2.56, 5.152, 16.72], [5.779, 2.339, 22.129], [4.076, 0.011, 18.945], [5.642, 1.212, 18.406], [7.484, 0.237, 18.767], [2.303, 6.53, 18.366], [5.774, 6.338, 20.53], [0.758, 2.26, 18.328], [0.529, 4.922, 21.013], [2.277, 3.805, 20.732], [7.528, 8.727, 22.553], [0.528, 3.484, 22.547], [6.05, 0.314, 16.559], [9.277, 7.583, 22.121], [3.535, 0.486, 14.759], [0.53, 7.768, 18.857], [5.762, 5.434, 16.799], [7.218, 7.918, 18.339], [1.427, 2.068, 15.402], [9.277, 6.416, 18.491], [4.027, 10.173, 21.029], [0.568, 10.28, 18.924], [9.28, 6.335, 20.534], [5.635, 7.014, 14.361], [7.529, 10.175, 21.031], [5.779, 3.809, 20.734], [7.529, 1.042, 22.506], [2.278, 2.337, 22.129], [0.527, 10.174, 21.03], [9.281, 3.805, 20.73], [7.531, 4.921, 21.01], [0.531, 1.04, 22.506], [4.026, 8.725, 22.549], [7.468, 4.1, 16.5], [4.029, 1.039, 22.504], [4.198, 5.477, 14.441], [4.053, 4.999, 18.855], [7.498, 5.62, 14.883], [6.951, 8.198, 15.475], [5.779, 9.063, 20.742], [7.531, 3.484, 22.544], [5.778, 1.091, 20.547], [5.777, 7.581, 22.12], [3.692, 2.236, 17.751], [9.168, 6.672, 15.143], [0.39, 5.752, 14.972], [4.027, 4.921, 21.012], [2.276, 9.06, 20.738], [8.829, 2.809, 17.452], [9.278, 1.086, 20.548], [1.655, 7.649, 16.679], [7.526, 6.286, 22.484], [6.101, 3.033, 17.711], [2.286, 0.975, 18.433], [0.472, 5.224, 18.768], [3.986, 7.55, 18.46], [4.027, 3.482, 22.545], [2.538, 6.581, 14.972], [7.62, 9.268, 16.946], [5.7, 6.578, 18.483], [0.47, 8.897, 17.427], [5.216, 1.106, 15.058], [1.727, 7.642, 13.473], [9.418, 8.521, 14.35], [9.082, 5.317, 16.799], [6.381, 1.231, 13.634], [9.378, 7.835, 16.92], [5.12, 8.241, 12.855], [4.834, 3.888, 12.829], [0.467, 3.837, 16.536], [9.443, 10.297, 16.96]]}, "notes_on_the_results": {"known_limit": "Where our DFT code holds a lanthanide's 4f shell in the core, it uses pslibrary's PAW files with an added f projector. That projector was set by agreement with VASP, so a repeat in VASP isn't wholly independent. "}, "run_times": ["melt and quench of 2 cells with the learned potential PET-MAD, 64 runs (155 atoms): 2,982 to 7,378 s each on 4 vCPUs (AMD EPYC, Intel Xeon).", "r²SCAN relaxation in our DFT code, 128 runs (155 atoms): 131 to 1,157 s each on 16 vCPUs (AMD EPYC, Intel Xeon).", "HSE06 single point in our DFT code, 4 runs (155 atoms): 582 to 663 s each on 16 vCPUs (AMD EPYC)."]}